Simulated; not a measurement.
{"formula": "Rb2BaCdBr6", "space_group": "P2_1/c", "property": "relaxed structure and formation energy", "method": {"name": "r²SCAN+rVV10", "program": "dft"}, "notes": ["A learned potential took the relaxation's first steps, and DFT finished it. No distortion of lower symmetry was looked for, except any that an order of spins or orbitals brings, so the crystal may be unstable against one.", "The hull is built from a list of measured and predicted phases of these elements, in the same method. Most of those were relaxed by a learned potential and then loosely by DFT, which in a few left the potential's cell as it was.", "A label such as Br1 counts that element's sites, in the structure's order.", "The formation energy is relative to bcc Rb, bcc Ba, hcp Cd and solid Br₂.", "Our list of phases has no other structure of this formula, so none was compared.", "The gap of a halide in r²SCAN+rVV10 is typically 25 to 35% too narrow, by our tests."], "structure": {"cell": {"a": 7.71, "b": 8.31, "c": 13.587, "beta": 123.58}, "sites": [["Rb", "4e", 0.2861, 0.085, 0.7543], ["Ba", "2a", 0, 0, 0], ["Cd", "2d", 0.5, 0, 0.5], ["Br", "4e", 0.1614, 0.0265, 0.2694], ["Br", "4e", 0.2545, 0.6754, 0.0524], ["Br", "4e", 0.3883, 0.2097, 0.0556]], "relaxed_in": "r²SCAN+rVV10", "before_relaxation": {"source": "a calculated one from the Alexandria database", "space_group": "P2_1/c", "cell": {"a": 8.041, "b": 8.407, "c": 13.958, "beta": 124.26}, "sites": [["Rb", "4e", 0.2776, 0.0704, 0.7526], ["Ba", "2a", 0, 0, 0], ["Cd", "2d", 0.5, 0, 0.5], ["Br", "4e", 0.1637, 0.0315, 0.2689], ["Br", "4e", 0.2687, 0.6865, 0.0517], ["Br", "4e", 0.3757, 0.2181, 0.057]]}}, "values": {"formation_energy_eV_per_atom": -1.842, "energy_above_hull_meV_per_atom": 57, "cohesive_energy_eV_per_atom": 3.25, "band_gap_eV": 4.21, "gap_is_direct": false, "least_direct_gap_eV": 4.29, "density_g_per_cm3": 4.12, "volume_Å3_per_atom": 36.26, "magnetic_order": "none", "dimensions_of_bonding": 3, "is_polar": false, "nearest_neighbours_Å": {"Cd–Br": 2.76, "Ba–Br": 3.15, "Rb–Br": 3.39}, "neighbours": {"Rb": "8 Br at 3.39 to 4.01 Å [1 more Br at 4.54 Å]", "Ba": "6 Br (2 at 3.15, 2 at 3.17 and 2 at 3.18 Å) [BaBr₆ octahedron]", "Cd": "6 Br (2 at 2.76, 2 at 2.78 and 2 at 2.80 Å) [CdBr₆ octahedron]", "Br1": "1 Cd at 2.76 Å, 1 Ba at 3.15 Å and 2 Rb at 3.41 Å", "Br2": "1 Cd at 2.78 Å, 1 Ba at 3.18 Å and 3 Rb (1 at 3.39, 1 at 3.62 and 1 at 4.01 Å)", "Br3": "1 Cd at 2.80 Å, 1 Ba at 3.17 Å and 3 Rb (1 at 3.43, 1 at 3.63 and 1 at 3.86 Å)"}, "lowest_mixture_of_other_formulas": [{"formula": "Rb4CdBr6", "space_group": "R-3c", "share_of_atoms": 0.367, "formation_energy_eV_per_atom": -1.758, "structure_is_from": "the Materials Project"}, {"formula": "RbCdBr3", "space_group": "Pnma", "share_of_atoms": 0.333, "formation_energy_eV_per_atom": -1.463, "structure_is_from": "the Materials Project"}, {"formula": "BaBr2", "space_group": "Pnma", "share_of_atoms": 0.3, "formation_energy_eV_per_atom": -2.556, "structure_is_from": "the Materials Project"}], "energy_above_that_mixture_meV_per_atom": 57}, "notes_on_the_results": {"notes": ["Through its 6 Br, Ba shares corners with 6 Cd. Through its 6 Br, Cd shares corners with 6 Ba. That count leaves out Rb.", "No moments survive from a start with parallel spins.", "The band gap is indirect, from the zone-boundary point k = (0, 0.5, 0.5) to Γ. The least direct gap lies at Γ. Here k is in the reciprocal axes of the conventional cell."], "on_the_method": {"known_error": "On compounds with a large volume per atom in our tests, it missed measured formation enthalpies by 0.06 eV per atom and volumes by 1.7% on average. Its competing phases and elements may have used any of our builds. Put on one zero, their energies agreed within 0.13 meV per atom in nine of ten, but about one magnetic run in fifty ended in another state."}}, "run_times": {"relaxation_and_ground_state": ["The learned potential PET-MAD, first guess at the structure, which DFT may not use (20 atoms): 14 s on 4 vCPUs (AMD EPYC).", "r²SCAN+rVV10 single point (20 atoms, 18 k-points, spin-polarised): 10 s on 16 vCPUs (Intel Xeon).", "r²SCAN+rVV10 relaxation, 2 runs (20 atoms): 12 s (18 k-points, 6 steps) and 14 s (60 k-points, 2 steps) on 16 vCPUs (Intel Xeon).", "r²SCAN+rVV10 single point with band energies, 2 runs (20 atoms, 18 k-points): 18 s (bands at 35 k-points) and 31 s (bands at 56 k-points) on 16 vCPUs (Intel Xeon).", "Together these used 24 vCPU-minutes."]}}